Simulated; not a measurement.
{"formula": "ZnTe", "space_group": "P6_422", "property": "second-order optical susceptibility", "method": {"name": "the symmetry of the structure as r²SCAN+rVV10 relaxed it, within 0.03 Å", "program": "dft", "known_error": "It is exact for that structure, but the relaxation can lose a weak distortion, and can't find one that the starting structure's symmetry forbids."}, "notes": ["It is zero at low frequency, since the point group allows only d₁₄ = −d₂₅, which Kleinman's symmetry forbids there. At higher frequencies d₁₄ needn't be zero.", "The values leave out spin–orbit coupling.", "The remaining notes are on the crystal's structure and ground state.", "Without spin–orbit coupling, a narrow gap in r²SCAN+rVV10 of a compound of Sb, Te, Hg or Tl can be too wide as well as too narrow.", "With spin–orbit coupling a gap in r²SCAN+rVV10 is usually too narrow, so it needn't be nearer the real one than the gap without."], "values": {"powder_d_pm_per_V": 0.0, "largest_d_with_pump_and_harmonic_polarised_alike_pm_per_V": 0.0}, "structure": {"cell": {"a": 4.272, "c": 9.674}, "sites": [["Zn", "3c", 0.5, 0, 0], ["Te", "3d", 0.5, 0, 0.5]], "relaxed_in": "r²SCAN+rVV10", "starting_structure": "a calculated one from the Materials Project"}, "ground_state": {"method": "r²SCAN+rVV10", "program": "dft", "energy_above_hull_meV_per_atom": 141, "magnetic_order": "none"}, "notes_on_the_results": {"notes": ["The remaining notes are on the crystal's structure and ground state.", "The crystal's relaxation began in space group P3_121 with 6 atoms in the primitive cell, and ended within 0.03 Å of the higher symmetry of space group P6_422.", "The crystal lies 141 meV per atom above another structure of this formula, a measured one (COD 1540181) in space group F-43m."]}}